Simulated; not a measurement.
{"formula": "La2Pt2Au", "space_group": "P4/mbm", "property": "Bader charges", "method": {"name": "r²SCAN, with Bader's analysis of the density", "program": "our DFT code", "known_error": "In our tests on over 100 crystals, our DFT code's and VASP's mean charges of an element differed by 0.01 e in the median, and by about 0.3 e at most, in perchlorates, where our DFT code's match a calculation with all the electrons."}, "notes": ["A Bader charge is not an oxidation state: in a salt it's usually smaller, and in an alloy it also counts how the atoms share the space.", "Our own script averages the atoms' charges, and gives any maximum of the density on a bond between two like atoms of a non-metal or metalloid to those atoms.", "Electrons between the atoms, as in an electride, count as an atom's unless the density has a maximum there.", "The values leave out spin–orbit coupling."], "structure": {"cell": {"a": 7.863, "c": 3.874}, "sites": [["La", "4g", 0.1747, 0.6747, 0], ["Pt", "4h", 0.3708, 0.8708, 0.5], ["Au", "2b", 0, 0, 0.5]], "relaxed_in": "r²SCAN", "starting_structure": "a calculated one from the Alexandria database"}, "values": {"mean_charges_e": {"La": 1.61, "Pt": -1.22, "Au": -0.76}, "mean_basin_volumes_Å3": {"La": 20.6, "Pt": 25.2, "Au": 28.1}}, "ground_state": {"method": "r²SCAN", "program": "our DFT code", "energy_above_hull_meV_per_atom": 3, "magnetic_order": "none"}, "run_times": {"this_property": ["Our DFT code, r²SCAN single point with Bader charges (10 atoms, 400 k-points): 32 s on 4 vCPUs (AMD EPYC)."]}}